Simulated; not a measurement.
{"formula": "BaScBSe4", "space_group": "P2_1/m", "property": "band gap under pressure", "method": {"name": "r²SCAN, from cells of slightly less and more volume with the shape and atoms relaxed, at 0 K", "program": "dft", "known_error": "In our tests of r²SCAN on nine mostly stiff crystals without moments, the gap's dE/d ln V was on average 1.0 eV from the measured one and its dE/dP 7 meV per GPa, though a soft crystal's error per GPa can be many times that."}, "notes": ["The remaining notes are on the crystal's structure and ground state.", "The gap in r²SCAN is typically 20 to 30% too narrow, by our tests."], "caution": "Some of these results are doubtful; see the notes after them.", "values": {"gap_slope_with_pressure_meV_per_GPa": -8.4, "gap_slope_with_log_volume_eV": 0.36, "least_direct_gap_slope_with_log_volume_eV": -0.78, "hydrostatic_bulk_modulus_GPa": 43.1}, "structure": {"cell": {"a": 6.288, "b": 6.702, "c": 8.496, "beta": 108.19}, "sites": [["Ba", "2e", 0.2374, 0.25, 0.4339], ["Sc", "2e", 0.2676, 0.25, 0.9458], ["B", "2e", 0.7139, 0.25, 0.8271], ["Se", "2e", 0.9008, 0.25, 0.6615], ["Se", "2e", 0.9251, 0.25, 0.0651], ["Se", "4f", 0.4979, 0.506, 0.2108]], "relaxed_in": "r²SCAN", "starting_structure": "a calculated one from the Alexandria database"}, "ground_state": {"method": "r²SCAN", "program": "dft", "energy_above_hull_meV_per_atom": 85, "band_gap_eV": 1.33, "magnetic_order": "none"}, "notes_on_the_results": {"notes": ["With 2% less and more volume (steps of 0.02 in ln V), and the shape and atoms relaxed, the pressure changes by +0.91 and −0.82 GPa, which is a bulk modulus of 43.1 GPa. Each 1% of volume changes a by 0.35%, b by 0.38% and c by 0.19%, and the angles too.", "The r²SCAN gap changes by −7 meV when squeezed and by +7 meV when stretched, so dE/d ln V is 0.36 eV and dE/dP is −8.4 meV per GPa.", "The least direct gap changes by +15 meV when squeezed and by −16 meV when stretched, so its dE/d ln V is −0.78 eV and its dE/dP is 18.0 meV per GPa.", "Its elastic constants didn't settle whether the structure is mechanically stable, and these results are for it with its symmetry kept.", "A slope of under 1 eV in the volume is within the method's error, so even its sign is unsure."]}, "run_times": {"this_property": ["r²SCAN relaxation in a fixed cell, 7 runs (14 atoms, 120 k-points): from 13 s (1 step) to 30 s (5 steps) on 16 vCPUs, summing to 2.6 min.", "r²SCAN single point with band energies, 3 runs (14 atoms, 30 k-points, bands at 52 k-points): 13 to 22 s each on 16 vCPUs, summing to 55 s.", "Together these used 57 vCPU-minutes."]}}